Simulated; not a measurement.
{"formula": "La3RhAl", "space_group": "C2/m", "property": "Bader charges", "method": {"name": "r²SCAN, with Bader's analysis of the density", "program": "our DFT code", "known_error": "In our tests on over 100 crystals, our DFT code's and VASP's mean charges of an element differed by 0.01 e in the median, and by about 0.3 e at most, in perchlorates, where our DFT code's match a calculation with all the electrons."}, "notes": ["Sites are numbered by element in the order of the structure's list, and are given only where an element's atoms differ by 0.05 e or more.", "A Bader charge is not an oxidation state: in a salt it's usually smaller, and in an alloy it also counts how the atoms share the space.", "Our own script averages the atoms' charges, and gives any maximum of the density on a bond between two like atoms of a non-metal or metalloid to those atoms.", "Electrons between the atoms, as in an electride, count as an atom's unless the density has a maximum there."], "values": {"mean_charges_e": {"La": 0.98, "Rh": -1.61, "Al": -1.34}, "charges_of_unlike_sites_e": {"La1": 1.12, "La2": 0.87, "La3": 0.96}, "mean_basin_volumes_Å3": {"La": 27.4, "Rh": 28.4, "Al": 33.7}}, "structure": {"cell": {"a": 11.761, "b": 5.516, "c": 9.553, "beta": 111.39}, "sites": [["La", "4i", 0.1248, 0, 0.4189], ["La", "4i", 0.3502, 0, 0.8633], ["La", "4i", 0.3726, 0, 0.2337], ["Rh", "4i", 0.3943, 0, 0.5585], ["Al", "4i", 0.0865, 0, 0.941]], "relaxed_in": "r²SCAN", "starting_structure": "a calculated one from the Alexandria database"}, "ground_state": {"method": "r²SCAN", "program": "our DFT code", "energy_above_hull_meV_per_atom": 69, "magnetic_order": "none"}, "run_times": {"this_property": ["Our DFT code, r²SCAN single point with Bader charges (10 atoms, 384 k-points): 19 s on 16 vCPUs (AMD EPYC)."]}}